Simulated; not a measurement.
{"series": "Crystals of M2(hmds)2(NMe2)4Cl2 (hmds is C[Si](C)(C)[N-][Si](C)(C)C; NMe2 is C[N-]C)", "what_changes": "the metal M, or the crystal's form", "about": "These values are gathered from the members' own records, and the series may have further members that aren't given here. A pair of members is compared in the methods that have both. The methods disagree on it if two put it in opposite orders, each by more than any stated margin, and it's otherwise too close to tell if one is within that margin. Signs are counted likewise. A percentage is null where the mean size is within the margin. Agreement between methods doesn't show that they're right.", "quantities": [{"quantity": "the static energy of sublimation, in kJ/mol", "methods_and_checks": ["Plane-wave PAW DFT in VASP 6.6.1, at 520 eV, without spin–orbit coupling. rev-vdW-DF2 relaxed the crystal, with its cell and in its starting symmetry unless a mode at Γ proved clearly unstable, and the free molecule. r²SCAN-D4, r²SCAN+rVV10 and, in all but the dearest crystals, PBE0-D4 are single points on those structures. The compound is taken to stay this crystal and to evaporate whole: melting, other crystal forms, the loss of a ligand and decomposition weren't calculated, so a value doesn't show that it can be sublimed. In a check against measurements, rev-vdW-DF2 met our marks for enthalpies and temperatures, but missed our mark for changes between like compounds. They're mostly halides, carbonyls, cyclopentadienyls and β-diketonates, with no amide or alkoxide. Some vibrations, single points and gases' shapes were redone after its first scores. On 69 measured crystals the enthalpy's mean error was 13% in rev-vdW-DF2, 13% in r²SCAN-D4, 19% in r²SCAN+rVV10 and 11% in PBE0-D4, with biases of +8%, +3%, +17% and +3%. Part of that is the measurements', as two of one compound differ by 13% on average, in the 39 that have several. In rev-vdW-DF2 the change between 92 like pairs was off by 14 kJ/mol (81% of its mean size), with the right sign in 40 of the 53 changes of 10 kJ/mol or more. On 29, the kelvins at which a measured pressure is reached were off by 8%, 12%, 8% and 12%, in that order of methods, and the pressures by a mean 1.0, 1.6, 1.0 and 1.7 powers of ten. For the 16 metal-organics, hypothetical packings included, log10 of the calculated pressure over the measured one averaged +1.2, +1.9, +0.1 and +2.4, and 9 M(acac)3's entropies of sublimation were 12 to 20% too high, which r²SCAN+rVV10's high enthalpies offset. Hypothetical packings were off by 24% in 25 enthalpies and 15% in 6 temperatures, in rev-vdW-DF2. The worst temperature, ZrBr4's, was off by -44%."], "members": [{"member": "Zr2(hmds)2(NMe2)4Cl2 in C2/c, COD 4069182", "rev-vdW-DF2": 171.7, "r²SCAN-D4": 146.7, "r²SCAN+rVV10": 172.6, "PBE0-D4": 140.9}, {"member": "Hf2(hmds)2(NMe2)4Cl2 in C2/c, COD 4069183", "rev-vdW-DF2": 171.7, "r²SCAN-D4": 146.0, "r²SCAN+rVV10": 172.3, "PBE0-D4": 140.6}], "agreement": {"margin": 2.0, "all methods": {"on_each_member's_sign": {"agree": 2, "disagree": 0}, "on_each_pair's_order": {"agree": 0, "disagree": 0, "too_close_to_tell": 1}}, "r²SCAN-D4 against rev-vdW-DF2": {"on_each_member's_sign": {"agree": 2, "disagree": 0}, "on_each_pair's_order": {"agree": 0, "disagree": 0, "too_close_to_tell": 1}, "mean_difference": -25.3, "mean_absolute_difference_as_percent_of_the_mean_size": 14.8, "mean_absolute_difference_in_changes_between_members_as_percent_of_their_mean_size": null}, "r²SCAN+rVV10 against rev-vdW-DF2": {"on_each_member's_sign": {"agree": 2, "disagree": 0}, "on_each_pair's_order": {"agree": 0, "disagree": 0, "too_close_to_tell": 1}, "mean_difference": 0.75, "mean_absolute_difference_as_percent_of_the_mean_size": 0.4, "mean_absolute_difference_in_changes_between_members_as_percent_of_their_mean_size": null}, "PBE0-D4 against rev-vdW-DF2": {"on_each_member's_sign": {"agree": 2, "disagree": 0}, "on_each_pair's_order": {"agree": 0, "disagree": 0, "too_close_to_tell": 1}, "mean_difference": -30.9, "mean_absolute_difference_as_percent_of_the_mean_size": 18.0, "mean_absolute_difference_in_changes_between_members_as_percent_of_their_mean_size": null}}}]}